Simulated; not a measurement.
{"formula": "Mg3ZnAl3Ge2", "space_group": "P-62m", "property": "plasma frequency and Fermi velocity", "method": {"name": "r²SCAN", "program": "The DFT code and BoltzTraP2 26.3.1", "known_error": "In our tests on 28 metals, its plasma frequencies missed the measured ones by 13% in the median and were mostly too high, most of all in the magnets Fe and FeSn, at 1.7 and 2.6 times the measured."}, "notes": ["BoltzTraP2 interpolated the bands from 4480 irreducible k-points. The sums over the Fermi surface are at 300 K, without spin–orbit coupling. The plasma frequency is Drude's, unscreened. All electrons are taken to have one mean free path λ, which isn't calculated. Correlations that make electrons heavier are left out."], "values": {"plasma_frequency_eV": 4.27, "rms_fermi_velocity_1e5_m_per_s": 7.19, "resistivity_times_mean_free_path_1e-16_ohm_m2": 20.9, "lowest_plasma_frequency_eV": 4.24, "highest_plasma_frequency_eV": 4.32, "resistivity_times_mean_free_path_along_best_axis_1e-16_ohm_m2": 20.3, "resistivity_times_mean_free_path_along_worst_axis_1e-16_ohm_m2": 21.3}, "structure": {"cell": {"a": 6.728, "c": 4.099}, "sites": [["Mg", "3f", 0.4089, 0, 0], ["Zn", "1a", 0, 0, 0], ["Al", "3g", 0.7555, 0, 0.5], ["Ge", "2d", "1/3", "2/3", 0.5]], "relaxed_in": "r²SCAN", "starting_structure": "a calculated one from the Alexandria database"}, "ground_state": {"method": "r²SCAN", "program": "dft", "energy_above_hull_meV_per_atom": 57, "magnetic_order": "none"}, "notes_on_the_results": {"notes": ["The plasma frequency is 4.24 eV in the ab plane and 4.32 along c, with a root mean square of 4.27. On their own k-mesh, these sums have 0.24 states per eV and atom at the Fermi level.", "The resistivity times λ is 21.3 × 10⁻¹⁶ Ω m² in the ab plane and 20.3 along c, with a harmonic mean of 20.9."]}, "run_times": {"this_property": ["r²SCAN single point with band energies, 2 runs (9 atoms, 360 k-points): 12 s (bands at 48 k-points) and 16 s (bands at 126 k-points) on 4 vCPUs (AMD EPYC).", "r²SCAN single point with band energies, 10 runs (9 atoms, 360 k-points): from 10 s (bands at 288 k-points) to 40 s (bands at 2,240 k-points) on 16 vCPUs (AMD EPYC), summing to 3.2 min.", "BoltzTraP2, band interpolation and Boltzmann transport, 5 runs (9 atoms, 7 bands): from 9 s (48 irreducible k-points) to 36 s (1,725 irreducible k-points) on 4 vCPUs (AMD EPYC), summing to 86 s.", "BoltzTraP2, band interpolation and Boltzmann transport (9 atoms, 7 bands, 4,480 irreducible k-points): 2.6 min on 32 vCPUs (AMD EPYC).", "Together these used 2.4 vCPU-hours."]}}